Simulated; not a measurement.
{"formula": "BaTa2O3(AsO4)2", "space_group": "R-3m", "property": "large polarons", "method": {"name": "r²SCAN, by Fröhlich's model and Feynman's solution of it, from the band masses, the Born charges and the vibrations at Γ", "program": "dft", "known_error": "In our tests on six simple semiconductors and halides, the electrons' coupling lay within 20% of the value that follows from measurements in five (listed by Devreese, arXiv:cond-mat/0004497) and was half of it in CuCl (whose measured phonon we took from memory), and holes, edges of d or f bands and compounds of Pb, Bi or Po weren't tested."}, "notes": ["Spin–orbit coupling is left out. Where an edge is made of the levels of Ta or As, other than s levels, it can change that carrier's mass severalfold, and the other values change with the mass.", "Masses are in electron masses, at the polar phonons' energy from each band edge, and α is the Fröhlich coupling. The model leaves out short-range forces, which can trap a carrier whatever its α.", "Here k is in the reciprocal vectors of the cell that is given.", "The remaining notes are on the crystal's structure and ground state.", "In a wide-gap oxide of Ti, V, Nb, Ta, Mo or W, the gap in r²SCAN is typically 0 to 15% below the measured edge of absorption, by our tests."], "caution": "Some of these results are doubtful; see the notes after them.", "values": {"electron_frohlich_coupling": null, "electron_polaron_binding_meV": null, "electron_polaron_mass_m_e": null, "hole_frohlich_coupling": null, "hole_polaron_binding_meV": null, "hole_polaron_mass_m_e": null, "mean_longitudinal_polar_phonon_meV": null}, "structure": {"cell": {"a": 5.456, "c": 28.942}, "sites": [["Ba", "3a", 0, 0, 0], ["Ta", "6c", 0, 0, 0.1305], ["As", "6c", 0, 0, 0.398], ["O", "6c", 0, 0, 0.341], ["O", "9d", 0.5, 0, 0.5], ["O", "18h", 0.1648, 0.8352, 0.0845]], "relaxed_in": "r²SCAN", "starting_structure": "a calculated one, made by putting other elements into a structure from the Materials Project or the Crystallography Open Database and relaxing it with the learned potential PET-OMat"}, "ground_state": {"method": "r²SCAN", "program": "dft", "energy_above_hull_meV_per_atom": 13, "magnetic_order": "none"}, "notes_on_the_results": {"notes": ["A vibration at Γ is imaginary, at 81i cm⁻¹, so the crystal would distort. That vibration's kinetic energy is 100% O.", "ε∞ is 3.60. What follows is for the undistorted crystal, and leaves out any vibration that stays imaginary with the long wave's own field. By the others, 1/ε∞ − 1/ε₀, as a mean over directions, is 0.229. The longitudinal polar modes that screen most lie between 30 and 120 meV. One mean stands for them only roughly. Of all this, only ε∞ counts as a value.", "Electrons, at Γ: the conductivity mass is 0.78, and α uses ⟨√m⟩² = 0.98. Summed over the polar modes, α is 3.39, and with a mean phonon of 66 meV the length √(ħ/2mω) is 7.7 Å. The polaron is bound by 234 meV, and its mass is 2.6. With the band's anisotropy, the coupling is taken to add to the polaron's mass as α = 4.69 would in a round band. By direction and band, the masses run from about 0.49 to 6.4 or more, so one mass stands for them only roughly. None of these numbers for the electrons counts as a value, since the crystal would distort.", "Holes, at Γ: the conductivity mass is 2.0, and α uses ⟨√m⟩² = 2.7, over 2 bands. Summed over the polar modes, α is 5.62, and with a mean phonon of 67 meV the length √(ħ/2mω) is 4.6 Å. The polaron is bound by 418 meV, and its mass is 18. With the band's anisotropy, the coupling is taken to add to the polaron's mass as α = 6.34 would in a round band. The bands' mixing, which is left out, would make the polaron heavier. By direction and band, the masses run from about 0.97 to 17 or more, so one mass stands for them only roughly. The polaron's binding and mass are unsure, since so strongly coupled a carrier may well trap itself and hop, which a large polaron's model doesn't describe. At 0.70 Å⁻¹ from this edge the band is still within 0.03 eV of it, where even the heaviest fitted mass would put it 0.11 eV away. So the band is flatter along that way than the model takes it to be, or has another valley there, and these carriers' values are rough. Another valley at a point near k = (0.3, 0.3, 0.07), 0.07 eV further from the gap, is left out. None of these numbers for the holes counts as a value, since the crystal would distort.", "The remaining notes are on the crystal's structure and ground state.", "The crystal lies 13 meV per atom above another structure of this formula, one from our own calculations in space group R-3c."]}, "run_times": {"this_property": ["r²SCAN DFPT Γ-point phonons, permittivity and Born charges with their ground state (16 atoms, 49 k-points, further k-points of its own for the field's response): 32 s on 16 vCPUs (AMD EPYC).", "r²SCAN single point with band energies (16 atoms, 49 k-points, bands at 56 k-points): 8 s on 16 vCPUs (AMD EPYC).", "r²SCAN single point with band energies, 3 runs (16 atoms, 49 k-points): from 7 s (bands at 8 k-points) to 7 s (bands at 15 k-points) on 4 vCPUs (AMD EPYC), summing to 21 s.", "Together these used 12 vCPU-minutes."]}}